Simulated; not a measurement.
{"formula": "Cs2SbI5", "space_group": "I4mm", "property": "effective masses", "method": {"name": "r²SCAN+rVV10 without spin–orbit coupling or phonons, as the bare bands' conductivity masses, averaged over each edge's carriers at 300 K", "program": "The DFT code and BoltzTraP2 26.3.1", "known_error": "In our tests against HSE06 with spin–orbit coupling, r²SCAN's mean masses were 8% off for the electrons of 12 semiconductors and 13% off for the holes of nine, which were mostly too light."}, "notes": ["A carrier's mass is the harmonic mean over directions.", "The distance to the next band is the least at one k-point, among the states within 0.1 eV of the edge.", "Spin–orbit coupling on its heavy atoms can change the masses markedly.", "Values are capped at 50 mₑ. A heavier mass is only rough, and the interpolation's noise can make it far too light.", "Coordinates of k are in the reciprocal axes of the conventional cell.", "The remaining notes are on the crystal's structure and ground state.", "The gap of a halide in r²SCAN+rVV10 is typically 25 to 35% too narrow, by our tests.", "With spin–orbit coupling a gap in r²SCAN+rVV10 is usually too narrow, so it needn't be nearer the real one than the gap without."], "values": {"electron_mass_mₑ": 0.64, "electron_masses_by_direction_mₑ": {"in the ab plane": 0.57, "along c": 0.86}, "electron_density_of_states_mass_mₑ": 1.7, "effective_density_of_conduction_states_at_300_K_per_cm3": 5.6e+19, "conduction_bottom_at": "zone-boundary point k = (0.5, 0, 0.5)", "distance_to_the_next_conduction_band_eV": 0.66, "hole_mass_mₑ": 1.7, "hole_masses_by_direction_mₑ": {"in the ab plane": 1.1, "along c": "over 50"}, "hole_density_of_states_mass_mₑ": 4.2, "effective_density_of_valence_states_at_300_K_per_cm3": 2.2e+20, "valence_top_at": "zone-boundary point k = (0.5, 0.5, 0.5)", "distance_to_the_next_valence_band_eV": 0.21}, "structure": {"cell": {"a": 8.641, "c": 10.438}, "sites": [["Cs", "4b", 0, 0.5, 0], ["Sb", "2a", 0, 0, 0.2492], ["I", "2a", 0, 0, 0.9869], ["I", "8c", 0.2474, 0.2474, 0.2494]], "relaxed_in": "r²SCAN+rVV10", "starting_structure": "a calculated one from the Alexandria database"}, "ground_state": {"method": "r²SCAN+rVV10", "program": "dft", "energy_above_hull_meV_per_atom": 43, "magnetic_order": "none"}, "notes_on_the_results": {"notes": ["Holes, whose edge lies at the zone-boundary point k = (0.5, 0.5, 0.5): 1.11 mₑ in the ab plane and 89 along c, with a harmonic mean of 1.66. Their density-of-states mass, with all bands and valleys, is 4.25 mₑ. At the edge's own wavevector, the next band lies 0.66 eV lower. Among the states within 0.1 eV of the edge, that vertical distance falls to about 0.21 eV."]}, "run_times": {"this_property": ["r²SCAN+rVV10 single point with band energies (8 atoms, 3×3×3 k-mesh, bands at 18 k-points): 16 s on 4 vCPUs (Intel Xeon).", "r²SCAN+rVV10 single point with band energies, 5 runs (8 atoms, 3×3×3 k-mesh): from 14 s to 52 s (both of those: bands at 320 k-points) on 16 vCPUs, summing to 2.1 min.", "BoltzTraP2, band interpolation and Boltzmann transport (8 atoms, 4 bands, 425 irreducible k-points): 6 s on 4 vCPUs (Intel Xeon).", "Together these used 35 vCPU-minutes."]}}